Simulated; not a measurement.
{"fragment": "CCHCHCHCHC", "formula": "C6H4", "face": "RuAl(110)", "about": "Part of a network of reactions for the thermal atomic layer deposition of RuAl on itself. The slab was cut from the crystal at rev-vdW-DF2's lattice (a = 2.993 Å), and is 6.3 Å thick, with its lowest 50% of atoms held and Al and Ru outermost. In rev-vdW-DF2 its surface energy is 42% above that of the lowest face that was tried, (100), at chemical potentials midway between those of the film's equilibria with its two neighbouring solids. In rev-vdW-DF2's tests of this slab with Cl, CO and an adatom, a finer k-mesh than the energies' moved an energy of adsorption by up to 0.007 eV (0.4%), a wider cell (where the site was the same) by 0.01 eV (0.6%), and more held layers by 0.05 eV (2.7%), where the percentages are of those energies' mean size. The clean slab has no moment in rev-vdW-DF2, but r²SCAN+rVV10 has a magnetic state that is 1 meV an atom lower, which isn't used.", "method": "Plane-wave PAW DFT. rev-vdW-DF2 made the structures and vibrations, from starts that learned potentials proposed, and r²SCAN+rVV10, optB88-vdW and RPBE are single points on those structures. optB88-vdW is close kin to rev-vdW-DF2, so their agreement shows little, and RPBE has no dispersion, so it binds large fragments too weakly. A star marks what is adsorbed. Each fragment is alone in its cell on a clean face, where a film that grows is crowded and rough. Energies are electronic, with no zero-point energy unless they say so. The slab is Al32Ru32, with its lowest 32 atoms held, in a cell of 1.01 nm² by 25 Å, with a dipole correction. Its k-mesh is 2×2 shifted for structures and 3×3 for energies, which are extrapolated from a Gaussian smearing of 0.2 eV. Each energy had a search for lower electronic states. rev-vdW-DF2's also tested for a magnet, and the other methods have spin only where it found one. Free molecules and solids were relaxed in rev-vdW-DF2 too, in cells and meshes of their own, and each method has one cutoff for them and the slab. Atoms count as bonded within 1.22 times the sum of their covalent radii plus 0.1 Å, and hollows of different stacking aren't told apart. Wavenumbers are with the slab held still, so by the reduced mass the stretch of a bond to one of its atoms is too low, by up to about half where that atom is much the lighter.", "search": "The learned potential PET-MAD relaxed 112 starts, which were made by docking it at random sites. It then tried 96 changes to the lowest. Another learned potential relaxed 144 more starts. DFT relaxed 5 of the proposed structures.", "known_errors": ["Against 9 binding energies of H, O and small molecules on Ru, Rh and Ir, derived from measurements, the mean absolute error was 0.33 eV (29% of the mean size) in rev-vdW-DF2, 0.49 (43%) in r²SCAN+rVV10, 0.33 (29%) in optB88-vdW and 0.29 (25%) in RPBE. In rev-vdW-DF2, all of them were too strong. RPBE's error is mostly that of NH₃ and two alkanes, which it binds too weakly or not at all. In rev-vdW-DF2, 7 differences between them of over 0.2 eV (0.61 on average) were 25% off, and 100% had the right sign. So rev-vdW-DF2 missed our pass mark (0.2 eV and 25%, with differences under 50% off and 85% right in sign). Trends between faces are barely tested. No measured case had a halogen, a precursor or a large ligand, or was on Mo or a compound.", "A random 75 early fragments were searched again, about three times as hard and from another seed. In rev-vdW-DF2 that found a state over 0.1 eV lower (3% of a mean formation energy) in 6 of them, by at most 0.8 eV. The larger ones among them had had about 50 to 65 starts on PET-MAD, where later ones have 112."], "first_starts_that_became_something_else_on_PET-MAD": {"cyclo[CCCHCHCHCH]*": 9, "CCHCHCHCC* + H*": 1, "CHCCHCHCHC*": 1, "cyclo[CCH(C)CHCHCH]*": 1}, "formation_energy_eV": {"reaction": "6 CH4(g) → CCHCHCHCHC* + 10 H2(g)", "rev-vdW-DF2": 5.82, "r²SCAN+rVV10": 6.35, "optB88-vdW": 6.04, "RPBE": 7.81, "range": "1.99 eV, 31% of their mean size (0.53 eV without RPBE)", "signs": "agree"}, "in_rev-vdW-DF2": {"bonded": "C to 1 Al and 2 Ru (×2); C to 1 Ru (×4)", "bonds_to_the_slab_Å": {"C1–Ru(s)": [1.88, 2.08], "C1–Al(s)": [2.52], "C2–Ru(s)": [2.16], "C4–Ru(s)": [2.35], "C6–Ru(s)": [2.35], "C8–Ru(s)": [2.16], "C10–Ru(s)": [1.88, 2.08], "C10–Al(s)": [2.52]}, "own_bonds_Å": {"C1–C2": 1.42, "C2–C4": 1.45, "C4–C6": 1.52, "C6–C8": 1.45, "C8–C10": 1.42}, "bader_charge_e": -1.72, "bader_charges_e": {"C1": -0.68, "C2": -0.07, "C4": -0.21, "C6": -0.21, "C8": -0.07, "C10": -0.69}, "work_function_eV": {"clean": 4.91, "with_it": 4.29}, "d_band_centre_of_the_bonded_atoms_when_clean_eV": -0.83, "largest_move_of_a_slab_atom_Å": 0.18, "wavenumbers_cm-1": "136 209 227 248 300 344 362 435 457 477 494 597 642 767 788 846 926 935 1070 1125 1182 1188 1256 1314 1338 1349 2991 2996 3032 3032", "poses_and_their_eV_above_it_on_the_structures_mesh": [["C to 1 Al and 2 Ru (×2); C to 1 Ru (×4)", 0.0], ["C to 2 Al and 2 Ru; C to 1 Ru (×4); C to 2 Ru", 0.27], ["C to 1 Al and 2 Ru (×2)", 0.29], ["C to 1 Al and 2 Ru (×2)", 0.33]], "structure_Å": "C1 0.00 0.00 1.35; C2 -0.54 -0.99 2.21; H3 -1.31 -0.76 2.96; C4 -0.07 -2.35 2.03; H5 -0.67 -3.10 2.56; C6 1.41 -2.67 2.03; H7 2.01 -1.91 2.56; C8 1.88 -4.03 2.21; H9 2.64 -4.26 2.96; C10 1.33 -5.02 1.35; Al(s) 1.64 -1.26 -0.10; Ru(s) 0.74 1.19 0.10; Ru(s) -1.04 -1.34 0.14; Ru(s) 2.37 -3.68 0.14; Al(s) -0.30 -3.76 -0.10; Ru(s) 0.59 -6.20 0.10"}, "run_times": ["a search for a fragment's poses with the learned potential PET-MAD (74 atoms): 382 s on 16 vCPUs (AMD EPYC).", "relaxations with a learned potential, and not DFT (74 atoms): 15 s on one shared H100.", "rev-vdW-DF2 relaxation of a slab, 6 runs (64 to 74 atoms): 22 to 212 s each on 16 vCPUs (AMD EPYC, Intel Xeon).", "rev-vdW-DF2 single point on a slab, with a search for lower electronic states, 3 runs (64 to 74 atoms): 15 to 615 s each on 16 vCPUs (AMD EPYC, Intel Xeon).", "r²SCAN+rVV10 single point on a slab, with a search for lower electronic states, 2 runs (64 to 74 atoms): 185 to 202 s each on 16 vCPUs (Intel Xeon).", "optB88-vdW single point on a slab, with a search for lower electronic states, 2 runs (64 to 74 atoms): 29 to 69 s each on 16 vCPUs (AMD EPYC, Intel Xeon).", "RPBE single point on a slab, with a search for lower electronic states, 2 runs (64 to 74 atoms): 24 to 26 s each on 16 vCPUs (AMD EPYC).", "rev-vdW-DF2 force constants of an adsorbate by finite differences in the DFT code, 2 runs (74 atoms): 1,062 to 1,517 s each on 16 vCPUs (Intel Xeon)."]}